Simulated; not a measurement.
{"formula": "CsLi2P", "space_group": "R-3m", "property": "refractive index and optical absorption", "method": {"name": "r²SCAN+rVV10 by independent particles, moved to HSE06's gap, without excitons, local fields, phonons or spin–orbit coupling", "program": "dft", "known_error": "In our tests on 54 crystals with direct gaps over 1.2 eV, it missed the refractive index measured below the gap by 3% on average, while Abbe numbers were about a quarter too high, and absorption near the edge was often only half the measured."}, "notes": ["The onsets share the error of HSE06's gap. In our tests on 150 semiconductors to which it gave 1 to 4 eV, HSE06 missed the measured gap by 0.3 eV on average, and was up to about 1 eV too narrow in ionic ones."], "caution": "The crystal's structure or ground state is in some doubt; see the notes after the results.", "values": {"refractive_index_at_long_wavelengths": 2.32, "electronic_permittivity": 5.4, "refractive_index_at_589_nm": 2.69, "refractive_index_at_589_nm_by_polarisation": {"across c": 2.57, "along c": 2.91}, "birefringence_at_long_wavelengths": 0.144, "birefringence_at_589_nm": 0.338, "abbe_number": null, "onset_of_direct_absorption_at_1_per_μm_eV": 1.88, "onset_above_band_gap_eV": 0.56, "onset_of_direct_absorption_at_10_per_μm_eV": 2.63, "direct_absorption_at_589_nm_per_μm": 4.1, "efficiency_of_an_ideal_solar_cell_0.5_μm_thick_by_direct_absorption_percent": 20.9}, "structure": {"cell": {"a": 4.345, "c": 18.404}, "sites": [["Cs", "3a", 0, 0, 0], ["Li", "6c", 0, 0, 0.1795], ["P", "3b", 0, 0, 0.5]], "relaxed_in": "r²SCAN+rVV10", "starting_structure": "a calculated one from the Alexandria database"}, "ground_state": {"method": "r²SCAN+rVV10", "program": "dft", "energy_above_hull_meV_per_atom": 0, "magnetic_order": "none"}, "notes_on_the_results": {"notes": ["Every transition is moved up by 0.37 eV, which makes the least direct gap 1.32 eV, as in HSE06. That is also its band gap.", "The transition across r²SCAN+rVV10's least direct gap, at Γ, is weak: its Kane energy 2|p|²/m is 0.33 eV, as a mean over polarisations (0.50 across c and 0.00 along c). That is summed over the 2 transitions within about 0.03 eV of the lowest. The first transition at that point whose mean Kane energy is 1 eV or more lies 0.82 eV higher.", "Direct absorption that is under 1 per μm, but can still matter in a thick piece, begins at the least direct gap of 1.32 eV.", "Some polarisation reaches 1 per μm at 1.87 eV, and at 2.10 eV all of them do, a spread of 0.24 eV. By axis, it is first reached at 1.87 eV across c and 2.10 eV along c.", "Up to 8 eV, the mean ε₂, smoothed by 0.1 eV, has a peak of 8.9 at 4.7 eV.", "Light of 589 nm lies above the direct gap, so the index there is the real part of a complex one, which we haven't tested and which can change fast with the wavelength. The mean index doesn't rise from 656 nm to 486, where it is 2.67 and 2.66, so it has no Abbe number.", "Sunlight (AM1.5G) offers 35.5 mA/cm² above the band gap of 1.32 eV, of which a film 500 nm thick on a mirror, with no reflection at its front, absorbs 22.5. With only the radiative loss of a perfect absorber with that gap, a film's efficiency would be 20.9%.", "The remaining notes are on the crystal's structure and ground state.", "At its size, the gap in r²SCAN+rVV10 is typically 20 to 40% too narrow, by our tests, and can be under half the real one."]}, "run_times": {"this_property": ["HSE06 single point with band energies (4 atoms, 196 k-points, bands at 2 k-points): 7 s on 16 vCPUs (Intel Xeon).", "r²SCAN+rVV10 single point with independent-particle optics (4 atoms, 320 k-points, 30 bands, k·p interpolation between the k-points): 23 s on 4 vCPUs (Intel Xeon).", "r²SCAN+rVV10 single point with independent-particle optics (4 atoms, 320 k-points, 1 k-point for the optics, 7 empty bands): 12 s on 4 vCPUs (Intel Xeon).", "Together these used 4.2 vCPU-minutes."]}}